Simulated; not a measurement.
{"formula": "Pt8AuB5", "space_group": "C2/m", "property": "Mössbauer parameters", "of": {"nucleus": "197Au"}, "method": {"name": "r²SCAN", "program": "dft", "known_error": "Those of linear gold(I) were 11 to 38% too small, and those of square-planar gold(III) up to 1.9 mm/s off, most of all where the measured one is near zero."}, "notes": ["Spin–orbit coupling is left out, which can move the gradients at and beside Pt and Au. In our tests it moved some heavy elements' by next to nothing, and Bi's in Bi₂Se₃ by over half."], "values": {"sites": {"Au": {"isomer_shift_mm_per_s": null, "quadrupole_splitting_mm_per_s": -1.71, "Vzz_1e21_V_per_m2": -15.7, "asymmetry": 0.42, "Vzz_axis": "at 33° to its shortest bond (to Pt)"}}}, "structure": {"cell": {"a": 17.549, "b": 3.397, "c": 6.396, "beta": 107.29}, "sites": [["Pt", "4i", 0.0725, 0, 0.6708], ["Pt", "4i", 0.2616, 0, 0.3386], ["Pt", "4i", 0.3304, 0, 0.9954], ["Pt", "4i", 0.4114, 0, 0.6753], ["Au", "2a", 0, 0, 0], ["B", "2d", 0, 0.5, 0.5], ["B", "4i", 0.1579, 0, 0.448], ["B", "4i", 0.1988, 0, 0.8379]], "relaxed_in": "r²SCAN", "starting_structure": "a calculated one from the Alexandria database"}, "ground_state": {"method": "r²SCAN", "program": "dft", "energy_above_hull_meV_per_atom": 88, "magnetic_order": "none"}, "notes_on_the_results": {"notes": ["The parameters are for atoms at rest. Velocities are for the γ ray of 77.3 keV. The splitting has the sign of eQVzz, for the ground level's tabulated quadrupole moment Q of +547 mb (Stone, IAEA, INDC(NDS)-0833, 2021).", "At Au the isomer shift comes out as +0.76 mm/s.", "By Löwdin's projections in the DFT code, Au's d orbitals hold 9.70 electrons, and dxy + dx²−y² − (dxz + dyz)/2 − dz² is +0.05, with z along the axis of Vzz. These counts move charge from anions to cations, so they compare only between sites with like neighbours, and to about 0.03 electron. A positive imbalance makes Vzz more positive, but uneven p orbitals, which aren't counted, often outweigh it.", "The isomer shift is against a source in Pt, from the density at the nucleus by a straight line that is fitted to the measured shifts of 12 sites. It misses those by nearly a fifth of their range, so the shift isn't given as a value."]}, "run_times": {"this_property": ["r²SCAN single point with electric field gradients (14 atoms, 1,152 k-points): 62 s on 16 vCPUs (Intel Xeon).", "r²SCAN single point with electric field gradients on a coarser k-mesh as a check (14 atoms, 512 k-points): 86 s on 4 vCPUs (Intel Xeon).", "r²SCAN single point (14 atoms, 512 k-points): 22 s on 16 vCPUs (Intel Xeon).", "Together these used 28 vCPU-minutes."]}}